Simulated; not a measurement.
{"formula": "UCm6O12", "space_group": "R-3", "property": "relaxed structure and formation energy", "method": {"name": "r²SCAN", "program": "dft", "known_error": "On compounds of Pa to Cm in our tests, with or without rVV10, it missed over 50 measured formation enthalpies by 0.07 to 0.08 eV per atom and 147 volumes by 2.2% on average."}, "notes": ["DFT took every step of the relaxation. No distortion of lower symmetry was looked for, except any that an order of spins or orbitals brings, so the crystal may be unstable against one.", "The values with spin–orbit coupling rest on a further run, with no atom moved and the spins started along c. All the others leave it out. With Pa to Cm we haven't tested the coupling's effect on the formation energy against measurement, and it can differ much between functionals and between programs.", "The hull is built from a list of measured and predicted phases of these elements, in the same method. Most of those were relaxed by a learned potential and then loosely by DFT, which in a few left the potential's cell as it was.", "In our tests the cohesive energies of Th to Cm missed by up to 1 eV per atom.", "The density takes Cm's mass number as 247.", "A label such as O1 counts that element's sites, in the structure's order.", "Our list of phases has no other structure of this formula, so none was compared.", "Nearly all the compounds of Cm from which the hull is built are copies of like elements' compounds, so a missing competing phase is likelier than usual.", "Its two gaps alone don't show whether spin–orbit coupling has inverted the bands.", "With spin–orbit coupling a gap in r²SCAN is usually too narrow, unless the bands are inverted, so it needn't be nearer the real one than the gap without.", "r²SCAN can choose the wrong magnetic order, or give one to a crystal that really has none."], "values": {"formation_energy_eV_per_atom": -3.561, "energy_above_hull_meV_per_atom": 0, "cohesive_energy_eV_per_atom": 6.84, "band_gap_eV": 0.84, "gap_is_direct": false, "least_direct_gap_eV": 0.88, "density_g_per_cm3": 10.84, "volume_Å3_per_atom": 15.42, "magnetic_order": "antiferromagnetic", "kind_of_order_is_decided_in_this_method": true, "net_moment_μB_per_formula_unit": 0.0, "formation_energy_with_spin_orbit_eV_per_atom": -3.554, "band_gap_with_spin_orbit_eV": 0.39, "dimensions_of_bonding": 3, "is_polar": false, "nearest_neighbours_Å": {"U–O": 2.1, "Cm–O": 2.3}, "neighbours": {"U": "6 O at 2.10 Å [UO₆ octahedron, angles 83 to 97°]", "Cm": "7 O at 2.30 to 2.76 Å", "O1": "4 Cm at 2.30 to 2.38 Å", "O2": "1 U at 2.10 Å and 3 Cm (2 at 2.46 and 1 at 2.76 Å)"}, "shortest_distances_of_other_pairs_Å": {"Cm–Cm": 3.68, "U–Cm": 3.77}, "lowest_mixture_of_other_formulas": [{"formula": "Cm2O3", "space_group": "Ia-3", "share_of_atoms": 0.526, "formation_energy_eV_per_atom": -3.499, "structure_is_by_analogy": true}, {"formula": "UCm2O6", "space_group": "Immm", "share_of_atoms": 0.474, "formation_energy_eV_per_atom": -3.547, "structure_is_by_analogy": true}], "energy_above_that_mixture_meV_per_atom": -39}, "structure": {"cell": {"a": 10.239, "c": 9.678}, "sites": [["U", "3a", 0, 0, 0], ["Cm", "18f", 0.0424, 0.2539, 0.6436], ["O", "18f", 0.0347, 0.2221, 0.4], ["O", "18f", 0.0382, 0.1927, 0.8901]], "relaxed_in": "r²SCAN", "before_relaxation": {"source": "a guess, made by putting other elements into another crystal's structure, with its cell estimated from like compounds, by learned potentials and a fit to DFT's volumes", "space_group": "R-3", "cell": {"a": 10.228, "c": 9.654}, "sites": [["U", "3a", 0, 0, 0], ["Cm", "18f", 0.0398, 0.2525, 0.6424], ["O", "18f", 0.0327, 0.2221, 0.4], ["O", "18f", 0.0374, 0.1927, 0.8894]]}}, "notes_on_the_results": {"notes": ["Through its 6 O, U shares edges with 6 Cm, and corners with 6 Cm. Through its 7 O, Cm shares edges with 1 U and 8 Cm, and corners with 1 U and 2 Cm.", "The formation energy is relative to α-U, antiferromagnetic distorted double hcp Cm and O₂ molecules.", "The relaxed crystal is itself among the listed phases, one built by analogy with a form of Y₆UO₁₂.", "Uranium and curium have no stable isotopes, so this crystal is radioactive.", "The band gap is indirect, from a point near k = (0, 0, 0.49) to the zone-boundary point k = (0, 1, 0.5). The least direct gap lies at a point near k = (0, 0, 0.5). Here k is in the reciprocal axes of the conventional cell.", "At its size, the gap in r²SCAN is typically 20 to 40% too narrow, by our tests, and can be under half the real one."]}, "run_times": {"relaxation_and_ground_state": ["r²SCAN single point, 4 runs (19 atoms, spin-polarised): from 55 s to 83 s (both of those: 54 k-points, light settings) on 4 vCPUs (Intel Xeon), summing to 4.7 min.", "r²SCAN single point, 16 runs (spin-polarised): from 14 s (38 atoms, 3×3×3 k-mesh, light settings) to 3.1 min (38 atoms, 32 k-points, light settings) on 16 vCPUs (Intel Xeon), summing to 17 min.", "r²SCAN relaxation (19 atoms, 81 k-points, spin-polarised, 8 steps): 99 s on 16 vCPUs (Intel Xeon).", "r²SCAN single point with band energies, 3 runs (19 atoms, spin-polarised): from 37 s (54 k-points, bands at 11 k-points) to 2.6 min (162 k-points, bands at 79 k-points) on 16 vCPUs (Intel Xeon), summing to 4.3 min.", "r²SCAN+SOC single point with band energies, 2 runs (19 atoms, 54 k-points): 5.9 min (bands at 11 k-points) and 23 min (with a search for the band edges over many further k-points) on 16 vCPUs (Intel Xeon).", "Together these used 14 vCPU-hours."]}}